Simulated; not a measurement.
{"formula": "Sr3ZnGe2", "space_group": "Pnma", "property": "Bader charges", "method": {"name": "r²SCAN, with Bader's analysis of the density", "program": "our DFT code", "known_error": "In our tests on over 100 crystals, our DFT code's and VASP's mean charges of an element differed by 0.01 e in the median, and by about 0.3 e at most, in perchlorates, where our DFT code's match a calculation with all the electrons."}, "notes": ["Sites are numbered by element in the order of the structure's list, and are given only where an element's atoms differ by 0.05 e or more.", "A Bader charge is not an oxidation state: in a salt it's usually smaller, and in an alloy it also counts how the atoms share the space.", "Our own script averages the atoms' charges, and gives any maximum of the density on a bond between two like atoms of a non-metal or metalloid to those atoms.", "Electrons between the atoms, as in an electride, count as an atom's unless the density has a maximum there."], "structure": {"cell": {"a": 12.473, "b": 4.503, "c": 12.757}, "sites": [["Sr", "4c", 0.062, 0.25, 0.1202], ["Sr", "4c", 0.1988, 0.25, 0.8122], ["Sr", "4c", 0.3756, 0.25, 0.0596], ["Zn", "4c", 0.1306, 0.25, 0.3709], ["Ge", "4c", 0.304, 0.25, 0.485], ["Ge", "4c", 0.4648, 0.25, 0.8169]], "relaxed_in": "r²SCAN", "starting_structure": "a calculated one from the Alexandria database"}, "values": {"mean_charges_e": {"Sr": 1.32, "Zn": -0.31, "Ge": -1.82}, "charges_of_unlike_sites_e": {"Sr1": 1.34, "Sr2": 1.29, "Sr3": 1.33, "Ge1": -1.97, "Ge2": -1.66}, "mean_basin_volumes_Å3": {"Sr": 22.7, "Zn": 23.5, "Ge": 43.7}}, "ground_state": {"method": "r²SCAN", "program": "our DFT code", "energy_above_hull_meV_per_atom": 47, "magnetic_order": "none"}, "run_times": {"this_property": ["Our DFT code, r²SCAN single point with Bader charges (24 atoms, 126 k-points): 26 s on 16 vCPUs (AMD EPYC)."]}}